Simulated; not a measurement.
{"formula": "C6H6LaNO8S", "space_group": "P-1", "property": "electric field gradients and quadrupole couplings", "method": {"name": "r²SCAN+rVV10", "program": "dft", "known_error": "In our tests on 74 crystals, 83 quadrupole couplings of various elements lay typically 10% from the measured ones, and within 25% four times in five, though small ones can be far off."}, "notes": ["The gradients are for atoms at rest. Vzz is the tensor's principal value of largest size. A coupling is the size of eQVzz/h, for the isotope's tabulated quadrupole moment Q (Stone, IAEA, INDC(NDS)-0833, 2021). A site's number counts its element's sites in the structure's order.", "Our tests had no ²H, and no ¹⁴N in a molecule. Where water or a CH₃, NH₃ or NH₄ group turns, a measured coupling is an average, and can be far smaller.", "The remaining notes are on the crystal's structure and ground state.", "The gap in r²SCAN+rVV10 is typically 20 to 30% too narrow, by our tests."], "caution": "Some of these results are doubtful; see the notes after them.", "structure": {"cell": {"a": 6.614, "b": 7.316, "c": 10.339, "alpha": 77.37, "beta": 86.44, "gamma": 92}, "sites": [["N", "2i", 0.1981, 0.1272, 0.3551], ["H", "2i", 0.1404, 0.4641, 0.7765], ["H", "2i", 0.1849, 0.8475, 0.3489], ["H", "2i", 0.219, 0.4043, 0.3655], ["H", "2i", 0.3079, 0.611, 0.8008], ["H", "2i", 0.2909, 0.3229, 0.6104], ["H", "2i", 0.2717, 0.7444, 0.5875], ["La", "2i", 0.3281, 0.2336, 0.0147], ["C", "2i", 0.2141, 0.9438, 0.4125], ["C", "2i", 0.2326, 0.2631, 0.4229], ["C", "2i", 0.2707, 0.2148, 0.5549], ["C", "2i", 0.2595, 0.8919, 0.5435], ["C", "2i", 0.2834, 0.0269, 0.6181], ["C", "2i", 0.323, 0.9795, 0.7623], ["O", "2i", 0.0422, 0.7364, 0.0074], ["O", "2i", 0.1083, 0.6357, 0.2393], ["O", "2i", 0.1408, 0.174, 0.2343], ["O", "2i", 0.2818, 0.4802, 0.7963], ["O", "2i", 0.2622, 0.0923, 0.8289], ["O", "2i", 0.3331, 0.8731, 0.0931], ["O", "2i", 0.3384, 0.5601, 0.0672], ["O", "2i", 0.4189, 0.8339, 0.805], ["S", "2i", 0.1981, 0.701, 0.1037]], "relaxed_in": "r²SCAN+rVV10", "starting_structure": "a measured one from the Crystallography Open Database"}, "values": {"sites": {"N": {"Vzz_1e21_V_per_m2": 4.13, "asymmetry": 0.05, "Vzz_axis": "towards a neighbouring O", "isotope": "14N", "quadrupole_coupling_size_MHz": 2.04, "highest_NQR_line_MHz": 1.56}, "H1": {"Vzz_1e21_V_per_m2": 3.52, "asymmetry": 0.09, "isotope": "2H", "quadrupole_coupling_size_MHz": 0.243, "highest_NQR_line_MHz": 0.188}, "H2": {"Vzz_1e21_V_per_m2": 2.63, "asymmetry": 0.09, "isotope": "2H", "quadrupole_coupling_size_MHz": 0.182, "highest_NQR_line_MHz": 0.14}, "H3": {"Vzz_1e21_V_per_m2": 2.63, "asymmetry": 0.09, "isotope": "2H", "quadrupole_coupling_size_MHz": 0.182, "highest_NQR_line_MHz": 0.14}, "H4": {"Vzz_1e21_V_per_m2": 3.53, "asymmetry": 0.12, "isotope": "2H", "quadrupole_coupling_size_MHz": 0.244, "highest_NQR_line_MHz": 0.19}, "H5": {"Vzz_1e21_V_per_m2": 2.77, "asymmetry": 0.05, "isotope": "2H", "quadrupole_coupling_size_MHz": 0.191, "highest_NQR_line_MHz": 0.146}, "H6": {"Vzz_1e21_V_per_m2": 2.83, "asymmetry": 0.06, "isotope": "2H", "quadrupole_coupling_size_MHz": 0.196, "highest_NQR_line_MHz": 0.15}, "La": {"Vzz_1e21_V_per_m2": -7.24, "asymmetry": 0.22, "isotope": "139La", "quadrupole_coupling_size_MHz": 36.0, "highest_NQR_line_MHz": 7.69}, "C1": {"Vzz_1e21_V_per_m2": -3.15, "asymmetry": 0.23}, "C2": {"Vzz_1e21_V_per_m2": -3.26, "asymmetry": 0.21}, "C3": {"Vzz_1e21_V_per_m2": 3.35, "asymmetry": 0.16}, "C4": {"Vzz_1e21_V_per_m2": 3.08, "asymmetry": 0.1}, "C5": {"Vzz_1e21_V_per_m2": 2.84, "asymmetry": 0.22}, "C6": {"Vzz_1e21_V_per_m2": 3.62, "asymmetry": 0.3}, "O1": {"Vzz_1e21_V_per_m2": 13.4, "asymmetry": 0.1, "isotope": "17O", "quadrupole_coupling_size_MHz": 8.3, "highest_NQR_line_MHz": 2.48}, "O2": {"Vzz_1e21_V_per_m2": 12.8, "asymmetry": 0.12, "isotope": "17O", "quadrupole_coupling_size_MHz": 7.9, "highest_NQR_line_MHz": 2.36}, "O3": {"Vzz_1e21_V_per_m2": 25.7, "asymmetry": 0.42, "isotope": "17O", "quadrupole_coupling_size_MHz": 15.9, "highest_NQR_line_MHz": 4.62}, "O4": {"Vzz_1e21_V_per_m2": -12.5, "asymmetry": 0.89, "isotope": "17O", "quadrupole_coupling_size_MHz": 7.75, "highest_NQR_line_MHz": 2.09}, "O5": {"Vzz_1e21_V_per_m2": -13.5, "asymmetry": 0.49, "isotope": "17O", "quadrupole_coupling_size_MHz": 8.36, "highest_NQR_line_MHz": 2.41}, "O6": {"Vzz_1e21_V_per_m2": 13.6, "asymmetry": 0.17, "isotope": "17O", "quadrupole_coupling_size_MHz": 8.4, "highest_NQR_line_MHz": 2.51}, "O7": {"Vzz_1e21_V_per_m2": 13.5, "asymmetry": 0.21, "isotope": "17O", "quadrupole_coupling_size_MHz": 8.35, "highest_NQR_line_MHz": 2.48}, "O8": {"Vzz_1e21_V_per_m2": -12.7, "asymmetry": 0.66, "isotope": "17O", "quadrupole_coupling_size_MHz": 7.89, "highest_NQR_line_MHz": 2.21}, "S": {"Vzz_1e21_V_per_m2": -2.0, "asymmetry": 0.84, "isotope": "33S", "quadrupole_coupling_size_MHz": 3.36, "highest_NQR_line_MHz": 1.87}}}, "ground_state": {"method": "r²SCAN+rVV10", "program": "dft", "energy_above_hull_meV_per_atom": 206, "magnetic_order": "none"}, "notes_on_the_results": {"notes": ["By Löwdin's projections, N's p orbital along the axis of Vzz holds 1.03 electrons, and the two across it 1.26 each on average. These counts move charge from anions to cations, so they compare only between sites with like neighbours, and to about 0.03 electron. In our tests such counts followed large changes of a gradient, but not always those of about 10%.", "Where the asymmetry is near 1, Vzz's sign and axis say little."]}, "run_times": {"this_property": ["r²SCAN+rVV10 single point with electric field gradients (46 atoms, 80 k-points): 27 s on 16 vCPUs (AMD EPYC).", "r²SCAN+rVV10 single point (46 atoms, 80 k-points): 36 s on 16 vCPUs (AMD EPYC).", "Together these used 17 vCPU-minutes."]}}